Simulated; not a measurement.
{"formula": "Ag8Se6S", "space_group": "Pm-3", "property": "band gap", "method": {"name": "HSE06, without phonons or spin–orbit coupling, but for the values that name the coupling", "program": "dft", "known_error": "In our tests on 80 compounds of Cu or Ag, HSE06 missed the measured gap by 0.35 eV on average, and was usually too narrow."}, "notes": ["The change that spin–orbit coupling makes to the gap is from HSE06 made self-consistent with it."], "structure": {"cell": {"a": 7.115}, "sites": [["Ag", "8i", 0.2169, 0.2169, 0.2169], ["Se", "6f", 0.33, 0, 0.5], ["S", "1a", 0, 0, 0]], "relaxed_in": "r²SCAN+rVV10", "starting_structure": "a calculated one from the Alexandria database"}, "values": {"band_gap_eV": 0.8, "gap_type": "direct", "valence_top_at": "X", "conduction_bottom_at": "X", "least_direct_gap_eV": 0.8, "band_gap_with_spin_orbit_eV": 0.8, "least_direct_gap_with_spin_orbit_eV": 0.8}, "ground_state": {"method": "r²SCAN+rVV10", "program": "dft", "energy_above_hull_meV_per_atom": 92, "band_gap_eV": 0.2, "magnetic_order": "none"}, "run_times": {"this_property": ["HSE06 single point with band energies, 4 runs (15 atoms): from 12 s (3×3×3 k-mesh, bands at 2 k-points) to 54 s (54 k-points, bands at 2 k-points) on 16 vCPUs, summing to 2.8 min.", "HSE06 single point, 2 runs (15 atoms): 14 s (3×3×3 k-mesh) and 30 s (54 k-points) on 16 vCPUs.", "r²SCAN+SOC single point with band energies (15 atoms, 32 k-points, with a search for the band edges over many further k-points): 17 s on 16 vCPUs (Intel Xeon).", "HSE06+SOC single point with band energies, 2 runs (15 atoms, 3×3×3 k-mesh): 1.9 min (bands at 1 k-point) and 3.8 min (bands at 7 k-points) on 32 vCPUs (Intel Xeon).", "r²SCAN single point, 2 runs (15 atoms): 6 s (32 k-points) and 19 s (108 k-points) on 4 vCPUs (Intel Xeon).", "r²SCAN single point with band energies, 2 runs (15 atoms, 54 k-points): 17 s (bands at 4 k-points) and 40 s (bands at 37 k-points) on 4 vCPUs (Intel Xeon).", "Together these used 4.2 vCPU-hours."]}}